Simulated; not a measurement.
{"formula": "KV2O4(IO3)3", "space_group": "Ima2", "property": "relaxed structure and ground state", "method": {"name": "PBE", "program": "dft", "in_general": "The crystal is relaxed with density functional theory in a plane-wave PAW code, using PBE, a GGA functional, with spin. DFT starts from a learned potential's guess (PET-MAD or PET-OMat) where that lies near the starting structure, and from the starting structure too where the guess goes far. A few collinear magnetic orders are tried wherever a moment survives, and the relaxation keeps the starting symmetry unless such an order lowers it. All this is at 0 K, for perfectly ordered crystals, without zero-point energy, spin–orbit coupling, a Hubbard U or long-range dispersion forces."}, "structure": {"cell": {"a": 13.895, "b": 10.642, "c": 8.241}, "sites": [["K", "4b", 0.25, 0.1003, 0.0083], ["V", "8c", 0.1291, 0.0184, 0.4591], ["I", "4b", 0.25, 0.7156, 0.2073], ["I", "8c", 0.0118, 0.243, 0.2306], ["O", "4a", 0, 0, 0.4958], ["O", "4b", 0.25, 0.5167, 0.8811], ["O", "4b", 0.25, 0.651, 0.4104], ["O", "8c", 0.0365, 0.1657, 0.9114], ["O", "8c", 0.1039, 0.1123, 0.2579], ["O", "8c", 0.0987, 0.6562, 0.7868], ["O", "8c", 0.1474, 0.6187, 0.1239], ["O", "8c", 0.1517, 0.1354, 0.5787]], "relaxed_in": "PBE", "starting_structure": "a measured one from the Crystallography Open Database", "before_relaxation": {"space_group": "Ima2", "cell": {"a": 14.136, "b": 10.201, "c": 8.064}, "sites": [["K", "4b", 0.25, 0.1102, 0], ["V", "8c", 0.1285, 0.0163, 0.4576], ["I", "4b", 0.25, 0.7178, 0.2138], ["I", "8c", 0.0088, 0.2446, 0.2306], ["O", "4a", 0, 0, 0.5167], ["O", "4b", 0.25, 0.5158, 0.8722], ["O", "4b", 0.25, 0.6489, 0.4195], ["O", "8c", 0.0384, 0.1574, 0.9034], ["O", "8c", 0.0968, 0.111, 0.2551], ["O", "8c", 0.0973, 0.6564, 0.8021], ["O", "8c", 0.1522, 0.6196, 0.1287], ["O", "8c", 0.1542, 0.1411, 0.5747]]}}, "values": {"volume_Å3_per_atom": 16.04, "density_g_per_cm3": 3.98, "formation_energy_eV_per_atom": -1.171, "band_gap_eV": 1.64, "least_direct_gap_eV": 1.64, "magnetic_order": "none"}, "measured": ["Measured at an unlisted temperature: a = 14.136 Å, b = 10.201 Å and c = 8.064 Å (Sun et al., Journal of the American Chemical Society, 2011; COD 4105915). The relaxed volume is 4.8% larger. In the measured cell, the relaxed fractional coordinates put every atom within 0.16 Å of its measured place."], "notes_on_the_results": {"notes": ["Relaxed KV₂O₄(IO₃)₃: space group Ima2, 38 atoms in the primitive cell, 16.04 Å³ per atom, 3.98 g/cm³", "Neighbours: K has 8 O at 2.79 to 3.32 Å [2 more O at 3.81 Å]. V has 6 O (1 at 1.62, 4 at 1.83 to 2.01 and 1 at 2.38 Å) [VO₆ octahedron, uneven bonds, angles 78 to 101°]. I1 and I2 have 3 O at 1.81 to 1.90 Å [IO₃ trigonal pyramid]. O1 has 2 V at 1.83 Å (161° apart). O2 has 2 V at 1.84 Å (132° apart) and 1 K at 3.32 Å. O3 has 1 I at 1.81 Å and 1 K at 2.79 Å. O4 has 1 I at 1.81 Å and 1 K at 3.15 Å. O5 has 1 I at 1.90 Å, 1 V at 1.97 Å (I–O–V 126°) and 1 K at 2.89 Å. O6 has 1 I at 1.85 Å and 1 V at 2.38 Å (I–O–V 133°). O7 has 1 I at 1.89 Å and 1 V at 2.01 Å (I–O–V 138°). O8 has 1 V at 1.62 Å and 1 K at 3.18 Å. The shortest V–V distance is 3.36 Å.", "Formation energy: −1.171 eV per atom, from bcc K (space group Im-3m), bcc V (space group Im-3m), solid I₂ (space group Cmce) and O₂ molecules.", "Magnetism: no moments survive from a start with parallel spins.", "Band gap (PBE): 1.64 eV, direct, at the zone-boundary point k = (1, 0, 0). The valence bands are as high at a point near k = (0.67, 0, 0), to within 0.01 eV. Here k is in the reciprocal axes of the conventional cell."]}, "run_times": {"this_calculation": ["The learned potential PET-OMat, first guess at the structure, which DFT may not use (38 atoms): 9 s on 4 vCPUs (Intel Xeon).", "PBE single point (38 atoms, 3×3×3 k-mesh, spin-polarised): 1.7 min on 4 vCPUs (AMD EPYC).", "PBE relaxation, 3 runs (38 atoms): from 18 s (72 k-points, 2 steps) to 57 s (3×3×3 k-mesh, 6 steps) on 16 vCPUs (AMD EPYC), summing to 98 s.", "PBE single point with band energies, 2 runs (38 atoms, 3×3×3 k-mesh): 11 s (bands at 11 k-points) and 45 s (bands at 35 k-points) on 16 vCPUs (AMD EPYC).", "PBE single point with band energies (38 atoms, 3×3×3 k-mesh, bands at 4 k-points): 24 s on 4 vCPUs (AMD EPYC).", "Together these used 50 vCPU-minutes."]}}